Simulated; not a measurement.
{"formula": "Sr6As3O2", "space_group": "I4/mmm", "property": "magnetic ground state among collinear orders", "method": {"name": "r²SCAN+rVV10", "program": "dft", "known_error": "On metals with no moment on V to Ni or in an f shell in our tests, it told rightly whether a magnet has a net moment or is an antiferromagnet in 4 of 7, gave moments to 7 of 18 that have no magnetic order, and made weak magnets' moments several times too large. Its competing phases and elements may have used any of our builds. Put on one zero, their energies agreed within 0.13 meV per atom in nine of ten, but about one magnetic run in fifty ended in another state."}, "values": {"magnetic_order": "none", "kind_of_order_is_decided_in_this_method": true, "net_moment_μB_per_formula_unit": 0.0}, "structure": {"cell": {"a": 4.872, "c": 24.787}, "sites": [["Sr", "4e", 0, 0, 0.302], ["Sr", "8g", 0, 0.5, 0.083], ["As", "2a", 0, 0, 0], ["As", "4e", 0, 0, 0.1737], ["O", "4e", 0, 0, 0.3984]], "relaxed_in": "r²SCAN+rVV10", "starting_structure": "a calculated one from the Alexandria database"}, "ground_state": {"method": "r²SCAN+rVV10", "program": "dft", "energy_above_hull_meV_per_atom": 72}, "notes_on_the_results": {"notes": ["No lower state came from starting with parallel or opposed spins."]}}